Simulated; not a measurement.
{"formula": "BaSrPd2Tl4", "space_group": "Amm2", "property": "orbital make-up of the electronic states", "method": {"name": "r²SCAN, with Löwdin's projections of the states", "program": "our DFT code", "known_error": "In our tests on 61 crystals, our DFT code and VASP agreed within 0.05 eV on a centre and 1 point on a share nine times in ten, but another choice of orbitals often changes a share by 10 to 60% of itself, and typically moves a centre by 0.1 eV, or by 0.3 for an early metal's d and 0.7 for a metal's p."}, "notes": ["Our DFT code projects the states on free atoms' orbitals, made orthogonal by Löwdin's method, and our own script averages over energy, so counts and shares are approximate.", "A shell's centre is the mean energy of the middle 80% of its filled states, over all its element's atoms, and its marks are the means around their 10% and 90% points. Its count includes its share of the bonds, so a formally empty shell has one too.", "Energies are from the Fermi level, and states are counted down to −12 eV, or −17 for Ba 5p, Tl 6s and Tl 6p. A shell may have gaps between its marks, so its centre is a mean and needn't be a level. Weight in a distant band can pull a mark far out, and the centre too.", "Densities of states are of both spins, and are converged to about 5%, except beside narrow peaks and in dips. Those at the Fermi level are averaged over about 0.1 eV, so beside a steep edge they take in its tail.", "The rest of the states lies in shells that aren't named, such as most elements' outer s, or in no orbital, as between the atoms. Most metals' empty p shells aren't projected on, so their neighbours' counts and shares take in part of that weight.", "The empty d shells of Ba and Sr are projected on for the shares, and not for the counts.", "The d shells of Ba and Sr are wide enough to take in part of the neighbours' states, so their weight at the Fermi level can be too high.", "These states are calculated without spin–orbit coupling, which would split Ba 5p and Tl 6p."], "structure": {"cell": {"a": 8.3, "b": 4.586, "c": 11.282}, "sites": [["Ba", "2a", 0, 0, 0], ["Sr", "2b", 0.5, 0, 0.1225], ["Pd", "2a", 0, 0, 0.2796], ["Pd", "2b", 0.5, 0, 0.8418], ["Tl", "4c", 0.2023, 0, 0.7119], ["Tl", "4c", 0.3069, 0, 0.4094]], "relaxed_in": "r²SCAN", "starting_structure": "a calculated one from the Open Quantum Materials Database"}, "values": {"filled_shells": {"Ba 5p": {"electrons_per_atom": 5.9, "centre_eV": -14.08, "lower_mark_eV": -14.2, "upper_mark_eV": -13.2}, "Pd 4d": {"electrons_per_atom": 9.4, "centre_eV": -2.82, "lower_mark_eV": -3.6, "upper_mark_eV": -2.0}, "Tl 6s": {"electrons_per_atom": 1.5, "centre_eV": -6.52, "lower_mark_eV": -8.4, "upper_mark_eV": -2.3}, "Tl 6p": {"electrons_per_atom": 2.1, "centre_eV": -2.38, "lower_mark_eV": -7.2, "upper_mark_eV": -0.3}}, "states_at_the_fermi_level_per_eV_per_atom": 0.48, "mean_states_per_eV_per_atom_in_ranges_from_the_fermi_level": {"−1.5 to 0 eV": 0.44, "−0.3 to 0 eV": 0.45, "0 to 0.3 eV": 0.51, "0 to 1.5 eV": 0.46}, "shares_at_the_fermi_level_percent": {"Tl 6p": 56, "Ba 5d": 10, "Pd 4d": 10, "Tl 6s": 8, "Sr 4d": 8, "the rest": 8}, "states_at_the_fermi_level_per_eV_per_atom_of_its_element": {"Ba 5d": 0.39, "Sr 4d": 0.31, "Pd 4d": 0.19, "Tl 6s": 0.079, "Tl 6p": 0.53}}, "ground_state": {"method": "r²SCAN", "program": "our DFT code", "energy_above_hull_meV_per_atom": 3, "magnetic_order": "none"}, "notes_on_the_results": {"notes": ["Within 1.5 eV of the Fermi level the density of states, per eV and atom and averaged over about 0.1 eV, is highest (0.58) at −0.95 eV. Within 1.5 eV of the Fermi level it is lowest (0.27) at −1.25 eV."]}, "run_times": {"this_property": ["Our DFT code, r²SCAN single point with density of states, 2 runs (8 atoms, 405 k-points, 2,048-point k-mesh for the density of states): 60 to 81 s each on 16 vCPUs (Intel Xeon).", "Of these, the runs added for the analysis of the shells (methods run: r²SCAN) used 16 vCPU-minutes.", "Of these, the runs added for the analysis of the Fermi level (methods run: r²SCAN) used 22 vCPU-minutes.", "A calculation may also rest on runs that weren't added for it."]}}